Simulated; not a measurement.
{"formula": "Ba6Zn5In", "space_group": "Cmmm", "property": "relaxed structure and formation energy", "method": {"name": "r²SCAN", "program": "dft", "known_error": "On alloys and other crystals with few anions or none in our tests, it missed measured formation enthalpies by 0.05 eV per atom and volumes by 1.5% on average. Its competing phases and elements may have used any of our builds. Put on one zero, their energies agreed within 0.13 meV per atom in nine of ten, but about one magnetic run in fifty ended in another state."}, "notes": ["A learned potential took the relaxation's first steps, and DFT finished it. No distortion of lower symmetry was looked for, except any that an order of spins or orbitals brings, so the crystal may be unstable against one.", "The hull is built from a list of measured and predicted phases of these elements, in the same method. Most of those were relaxed by a learned potential and then loosely by DFT, which in a few left the potential's cell as it was.", "The states at the Fermi level are averaged over about 0.1 eV.", "A label such as Ba1 counts that element's sites, in the structure's order.", "The formation energy is relative to bcc Ba, hcp Zn and tetragonal In.", "Our list of phases has no other structure of this formula, so none was compared."], "values": {"formation_energy_eV_per_atom": -0.223, "energy_above_hull_meV_per_atom": 44, "cohesive_energy_eV_per_atom": 2.05, "band_gap_eV": 0.0, "states_at_fermi_level_per_eV_per_atom": 0.67, "unenhanced_sommerfeld_coefficient_mJ_per_K2_per_mol_of_atoms": 1.58, "density_g_per_cm3": 5.03, "volume_Å3_per_atom": 34.82, "magnetic_order": "none", "dimensions_of_bonding": 3, "is_polar": false, "nearest_neighbours_Å": {"Ba–Zn": 3.51, "Ba–In": 3.61}, "neighbours": {"Ba1": "6 Zn (2 at 3.51 and 4 at 3.52 Å), 2 In at 3.61 Å and 5 Ba (1 at 3.99 and 4 at 4.13 Å)", "Ba2": "7 Zn at 3.52 to 3.64 Å, 1 In at 3.61 Å and 6 Ba at 4.04 to 4.17 Å", "Zn1": "8 Ba (4 at 3.52 and 4 at 3.59 Å)", "Zn2": "8 Ba (4 at 3.52 and 4 at 3.55 Å) [cube]", "Zn3": "8 Ba (2 at 3.51, 4 at 3.57 and 2 at 3.64 Å)", "In": "8 Ba at 3.61 Å"}, "lowest_mixture_of_other_formulas": [{"formula": "Ba2Zn3", "space_group": "Immm", "share_of_atoms": 0.682, "formation_energy_eV_per_atom": -0.215, "structure_is_from": "Alexandria"}, {"formula": "Ba28In11", "space_group": "Imm2", "share_of_atoms": 0.295, "formation_energy_eV_per_atom": -0.395, "structure_is_by_analogy": true}, {"formula": "Ba2Zn", "space_group": "I4/mmm", "share_of_atoms": 0.023, "formation_energy_eV_per_atom": -0.149, "structure_is_from": "the Materials Project"}], "energy_above_that_mixture_meV_per_atom": 44}, "structure": {"cell": {"a": 5.795, "b": 17.41, "c": 8.283}, "sites": [["Ba", "4k", 0, 0, 0.2408], ["Ba", "8n", 0, 0.3308, 0.2481], ["Zn", "2b", 0.5, 0, 0], ["Zn", "4i", 0, 0.1669, 0], ["Zn", "4j", 0, 0.1598, 0.5], ["In", "2c", 0.5, 0, 0.5]], "relaxed_in": "r²SCAN", "before_relaxation": {"source": "a calculated one from the Alexandria database", "space_group": "Cmmm", "cell": {"a": 5.832, "b": 17.512, "c": 8.343}, "sites": [["Ba", "4k", 0, 0, 0.2422], ["Ba", "8n", 0, 0.331, 0.2481], ["Zn", "2b", 0.5, 0, 0], ["Zn", "4i", 0, 0.1666, 0], ["Zn", "4j", 0, 0.1608, 0.5], ["In", "2c", 0.5, 0, 0.5]]}}, "notes_on_the_results": {"notes": ["The relaxed crystal is itself among the listed phases, one from Alexandria.", "No lower state came from starting with parallel or opposed spins."]}, "run_times": {"relaxation_and_ground_state": ["The learned potential PET-MAD, first guess at the structure, which DFT may not use (12 atoms): 9 s on 4 vCPUs (Intel Xeon).", "r²SCAN single point, 8 runs (12 atoms): from 11 s (72 k-points, light settings) to 50 s (72 k-points, spin-polarised, light settings) on 4 vCPUs (AMD EPYC), summing to 4.2 min.", "r²SCAN single point, 3 runs: from 11 s (12 atoms, 216 k-points) to 26 s (24 atoms, 36 k-points, spin-polarised, light settings) on 16 vCPUs (AMD EPYC), summing to 50 s.", "r²SCAN relaxation, 2 runs (12 atoms, 4 steps): 13 s (120 k-points) and 21 s (216 k-points) on 16 vCPUs (AMD EPYC).", "r²SCAN single point with band energies (12 atoms, 120 k-points, bands at 115 k-points): 16 s on 16 vCPUs (AMD EPYC).", "Together these used 44 vCPU-minutes."]}}